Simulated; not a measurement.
{"fragment": "CH3C(CH3)N", "formula": "C3H6N", "face": "W(110)", "about": "Part of a network of reactions for the thermal atomic layer deposition of W on itself. The slab was cut from the crystal at rev-vdW-DF2's lattice (a = 3.172 Å), and is 6.7 Å thick, with its lowest 50% of atoms held. In rev-vdW-DF2's tests of this slab with Cl, CO and an adatom, a finer k-mesh than the energies' moved an energy of adsorption by up to 0.04 eV (2.1%), a wider cell (where the site was the same) by 0.010 eV (0.5%), and more held layers by 0.02 eV (0.8%), where the percentages are of those energies' mean size.", "method": "Plane-wave PAW DFT. rev-vdW-DF2 made the structures and vibrations, from starts that learned potentials proposed, and r²SCAN+rVV10, optB88-vdW and RPBE are single points on those structures. optB88-vdW is close kin to rev-vdW-DF2, so their agreement shows little, and RPBE has no dispersion, so it binds large fragments too weakly. A star marks what is adsorbed. Each fragment is alone in its cell on a clean face, where a film that grows is crowded and rough. Energies are electronic, with no zero-point energy unless they say so. The slab is W64, with its lowest 32 atoms held, in a cell of 1.14 nm² by 25 Å, with a dipole correction. Its k-mesh is 3×3 for structures and 3×3 for energies, which are extrapolated from a Gaussian smearing of 0.2 eV. Each energy had a search for lower electronic states. rev-vdW-DF2's also tested for a magnet, and the other methods have spin only where it found one. Free molecules and solids were relaxed in rev-vdW-DF2 too, in cells and meshes of their own, and each method has one cutoff for them and the slab. Atoms count as bonded within 1.22 times the sum of their covalent radii plus 0.1 Å, and hollows of different stacking aren't told apart. Wavenumbers are with the slab held still, so by the reduced mass the stretch of a bond to one of its atoms is too low, by up to about half where that atom is much the lighter.", "search": "The learned potential PET-MAD relaxed 112 starts, which were made by docking it at random sites. It then tried 64 changes to the lowest. Another learned potential relaxed 144 more starts. DFT relaxed 2 of the proposed structures.", "known_errors": ["Against 9 binding energies of H, O and small molecules on Ru, Rh and Ir, derived from measurements, the mean absolute error was 0.33 eV (29% of the mean size) in rev-vdW-DF2, 0.49 (43%) in r²SCAN+rVV10, 0.33 (29%) in optB88-vdW and 0.29 (25%) in RPBE. In rev-vdW-DF2, all of them were too strong. RPBE's error is mostly that of NH₃ and two alkanes, which it binds too weakly or not at all. In rev-vdW-DF2, 7 differences between them of over 0.2 eV (0.61 on average) were 25% off, and 100% had the right sign. So rev-vdW-DF2 missed our pass mark (0.2 eV and 25%, with differences under 50% off and 85% right in sign). Trends between faces are barely tested. No measured case had a halogen, a precursor or a large ligand, or was on Mo or a compound.", "A random 75 early fragments were searched again, about three times as hard and from another seed. In rev-vdW-DF2 that found a state over 0.1 eV lower (3% of a mean formation energy) in 6 of them, by at most 0.8 eV. The larger ones among them had had about 50 to 65 starts on PET-MAD, where later ones have 112."], "formation_energy_eV": {"reaction": "3 CH4(g) + NH3(g) → CH3C(CH3)N* + 4.5 H2(g)", "rev-vdW-DF2": 0.53, "r²SCAN+rVV10": 0.69, "optB88-vdW": 0.52, "RPBE": 2.02, "range": "1.50 eV, 160% of their mean size (0.17 eV without RPBE)", "signs": "agree"}, "in_rev-vdW-DF2": {"bonded": "C to 1 W; N to 3 W", "bonds_to_the_slab_Å": {"C5–W(s)": [2.28], "N10–W(s)": [2.07, 2.07, 2.21]}, "own_bonds_Å": {"C1–C5": 1.51, "C5–C6": 1.52, "C5–N10": 1.41}, "bader_charge_e": -1.07, "bader_charges_e": {"C1": 0.02, "C5": 0.19, "C6": 0.02, "N10": -1.29}, "work_function_eV": {"clean": 5.02, "with_it": 4.53}, "d_band_centre_of_the_bonded_atoms_when_clean_eV": 0.0, "largest_move_of_a_slab_atom_Å": 0.1, "wavenumbers_cm-1": "89 125 148 213 236 260 283 354 423 521 546 799 907 952 974 1034 1156 1230 1324 1344 1366 1415 1421 1432 2692 2890 2895 2963 3012 3025", "poses_and_their_eV_above_it_on_the_structures_mesh": [["C to 1 W; N to 3 W", 0.0], ["C to 1 W; N to 3 W", 0.22]], "structure_Å": "C1 0.00 0.00 2.89; H2 0.25 0.72 3.69; H3 -0.04 -1.01 3.32; H4 0.89 0.05 2.21; C5 -1.31 0.37 2.23; C6 -2.48 0.31 3.19; H7 -2.29 0.97 4.06; H8 -2.63 -0.71 3.56; H9 -3.41 0.65 2.71; N10 -1.26 1.46 1.34; W(s) -1.65 -0.32 0.09; W(s) -2.64 2.32 0.06; W(s) 0.15 2.25 0.05"}, "run_times": ["a search for a fragment's poses with the learned potential PET-MAD (74 atoms): 420 s on 16 vCPUs (Intel Xeon).", "relaxations with a learned potential, and not DFT (74 atoms): 17 s on one shared H100.", "rev-vdW-DF2 relaxation of a slab, 3 runs (64 to 74 atoms): 78 to 328 s each on 16 vCPUs (Intel Xeon).", "rev-vdW-DF2 single point on a slab, with a search for lower electronic states, 3 runs (64 to 74 atoms): 122 to 507 s each on 16 vCPUs (AMD EPYC, Intel Xeon).", "r²SCAN+rVV10 single point on a slab, with a search for lower electronic states, 2 runs (64 to 74 atoms): 151 to 223 s each on 16 vCPUs (AMD EPYC).", "optB88-vdW single point on a slab, with a search for lower electronic states, 2 runs (64 to 74 atoms): 45 to 81 s each on 16 vCPUs (AMD EPYC).", "RPBE single point on a slab, with a search for lower electronic states, 2 runs (64 to 74 atoms): 29 to 71 s each on 16 vCPUs (AMD EPYC).", "rev-vdW-DF2 force constants of an adsorbate by finite differences in the DFT code, 2 runs (74 atoms): 955 to 3,304 s each on 16 vCPUs (AMD EPYC, Intel Xeon)."]}